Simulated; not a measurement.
{"conductor": "TiSi2 (C54)", "space_group": "Fddd", "boundary": "(131) twin boundary", "disorientation_deg": 67, "guest": "Sn in place of Ti", "series": ["The resistance that guests add to the (131) twin boundary of TiSi2 (C54)", "The resistance that Sn adds to conductors' grain boundaries"], "method": "Landauer transmission at zero bias between two semi-infinite perfect crystals, from plane-wave PAW DFT in our DFT code, in r²SCAN, PBEsol and LAK (the meta-GGA of Lebeda, Aschebrock and Kümmel), all on one structure. The junction's potential comes from a slab of 132 atoms, with about 15 Å or more of each crystal, k-points that span 38 Å or more, a Gaussian smearing of 0.1 eV and no search for lower electronic states. Each crystal's potential comes from a bulk run of its own. The plane waves fade out smoothly around 360 eV in r²SCAN, 330 eV in PBEsol and 570 eV in LAK. The conductance per area, G, is averaged over the electrons' energies at 300 K, with the atoms at rest, and is summed over 757 inequivalent k-points in r²SCAN, which the program refined. With G₁ and G₂ the perfect crystals' ballistic conductances, the specific resistance is 1/G − (1/G₁ + 1/G₂)/2, a formula that takes the arriving electrons' directions to be randomised. 1 fΩ m² is 10⁻¹⁵ Ω m². Those sizes and methods are of the cell with 2.74 guests per nm². The clean boundary has the same cutoffs, in its own repeat.", "structure_found_by": "The clean boundary is flat, ordered and at 0 K. 1,175 trials on interatomic potentials, ranked by the learned potential PET-MAD, proposed its forms, at the crystal's own composition. r²SCAN relaxed the best in a periodic bicrystal, whose boundaries are about 14 Å apart, and this is the lowest that ended soundly, or the simplest that ties with it. It was then set between two perfect crystals at r²SCAN's lattice, which were held at the offset of that bicrystal's grains, and r²SCAN relaxed the 21 Å between them again, in a slab with about 7 Å or more of each. At 1.37 guests per nm², a learned potential proposed the guest's sites, r²SCAN relaxed 6 of them, and the lowest sound one was taken. Each denser cell starts from that site in a smaller repeat, with no new search, so it needn't be the lowest form at its coverage, and whether it would form wasn't calculated. Every cell was relaxed as a bicrystal with guests at one of its two boundaries, whose grains could part and slide, and then between perfect crystals as the clean one was. The guests are an ordered array, and not a random one. The dilute guest had no moment over 0.1 μB, so no cell has spin.", "tests": "On 15 ordered grain boundaries in 11 conductors, 25 Å of each crystal in the slab changed the resistance by at most 0.5%. Relaxing a region about 10 Å thicker around each of those boundaries changed its resistance by at most 2%. As a second code, SIESTA with TBtrans repeated 200 of our smaller ordered boundaries in PBEsol, on the same structures and by the same formula. Of those, 95 had a guest, and 183 were drawn at random. It gave no result on 2 more. Our DFT code's whole resistance differed from SIESTA's by a median 1.3%, and by at most 20%. In seven null tests, in which the guest was the host's own atom in a shaken supercell, the resistance came within 1.5% of the clean boundary's, and our margin for a real change is twice that. Without the refined run, what the guests add in the main method moved by a median 0.2% of the clean boundary's resistance, and by at most 3%, in 51 cells of 19 cases. A null test at copper's coherent twin was then 3.6% off, so without that run the margin is 7% at a boundary that reflects under a tenth.", "lab_check": "We found no usable measurement of what a known amount of an impurity adds to a boundary's resistance. On elemental metals' clean boundaries this method missed its lab check, as in earlier studies, since real polycrystals resisted up to several times as much.", "the_dilute_site": {"about": "In r²SCAN, PBEsol and RPBE, on r²SCAN's structures, scaled to each method's lattice, at a fixed length and at 0 K. A negative energy favours the boundary over the guest's lowest such site in the bulk. That form was also relaxed in a larger cell, of 384 sites, and these energies count from there. In 20 tests, twice the area moved such an energy by about 0.04 eV on average (3 to 6% of the mean size), and by 0.2 eV at most. The lab check above isn't of these energies.", "sort": "in place of Ti", "distance_from_the_boundary's_plane_A": 1.16}, "by_coverage": [{"guests_per_nm2": 1.37, "guests'_spacing_along_their_rows_and_between_those_A": [8.3, 8.8], "doubts": ["Some of these results are doubtful; see the notes after them."], "results": {"r²SCAN": {"specific_resistance_fOhm_m2": 1.99, "conductance_per_fOhm_m2": 0.2786, "perfect_crystal's_ballistic_conductance_per_fOhm_m2": 0.624, "percent_of_channels_reflected": 55.4, "program's_estimate_of_the_k_sum's_error_in_the_conductance_percent": 0.7}, "PBEsol": {"specific_resistance_fOhm_m2": 1.99, "conductance_per_fOhm_m2": 0.2781, "perfect_crystal's_ballistic_conductance_per_fOhm_m2": 0.624, "percent_of_channels_reflected": 55.4, "program's_estimate_of_the_k_sum's_error_in_the_conductance_percent": 0.7}, "LAK": {"specific_resistance_fOhm_m2": 1.96, "conductance_per_fOhm_m2": 0.2816, "perfect_crystal's_ballistic_conductance_per_fOhm_m2": 0.628, "percent_of_channels_reflected": 55.2, "program's_estimate_of_the_k_sum's_error_in_the_conductance_percent": 0.7}}, "clean_boundary's_specific_resistance_fOhm_m2": {"r²SCAN": 1.94, "PBEsol": 1.92, "LAK": 1.91}, "added_resistance_fOhm_m2": {"r²SCAN": 0.05, "PBEsol": 0.07, "LAK": 0.05}, "added_as_percent_of_the_clean": {"r²SCAN": 2, "PBEsol": 4, "LAK": 3}, "agreement": "The change is within our margin of 3% in some of the methods.", "in_r²SCAN": {"guest's_neighbours_within_1.25_times_its_shortest_bonds_A": {"Si": [2.65, 2.71, 2.75, 2.8, 2.87, 2.88, 2.9, 2.94, 2.99], "Ti": [2.98, 2.98, 3.06]}, "widening_over_the_clean_boundary_A": 0.16, "grains'_slide_from_the_start_A": 0.06, "largest_change_in_a_distance_under_3.5_A_from_the_start_A": 0.06, "guest's_Bader_charge_e": 0.15}, "notes_on_the_results": {"doubts": ["In r²SCAN and PBEsol and LAK this cell or the clean one lacks the second, refined self-consistent run, so their difference is less sure."]}}, {"guests_per_nm2": 2.74, "guests'_spacing_along_their_rows_and_between_those_A": [4.9, 7.5], "doubts": ["Some of these results are doubtful; see the notes after them."], "results": {"r²SCAN": {"specific_resistance_fOhm_m2": 2.25, "conductance_per_fOhm_m2": 0.2594, "perfect_crystal's_ballistic_conductance_per_fOhm_m2": 0.624, "percent_of_channels_reflected": 58.4, "program's_estimate_of_the_k_sum's_error_in_the_conductance_percent": 0.7}, "PBEsol": {"specific_resistance_fOhm_m2": 2.22, "conductance_per_fOhm_m2": 0.2611, "perfect_crystal's_ballistic_conductance_per_fOhm_m2": 0.622, "percent_of_channels_reflected": 58.0, "program's_estimate_of_the_k_sum's_error_in_the_conductance_percent": 0.7}, "LAK": {"specific_resistance_fOhm_m2": 2.23, "conductance_per_fOhm_m2": 0.2616, "perfect_crystal's_ballistic_conductance_per_fOhm_m2": 0.628, "percent_of_channels_reflected": 58.4, "program's_estimate_of_the_k_sum's_error_in_the_conductance_percent": 0.7}}, "clean_boundary's_specific_resistance_fOhm_m2": {"r²SCAN": 1.94, "PBEsol": 1.92, "LAK": 1.91}, "added_resistance_fOhm_m2": {"r²SCAN": 0.31, "PBEsol": 0.3, "LAK": 0.32}, "added_as_percent_of_the_clean": {"r²SCAN": 16, "PBEsol": 16, "LAK": 17}, "agreement": "All 3 methods with a value have it raise the resistance, by 16% to 17%.", "in_r²SCAN": {"guest's_neighbours_within_1.25_times_its_shortest_bonds_A": {"Si": [2.61, 2.66, 2.69, 2.73, 2.86, 2.92, 2.94, 2.99, 3.02], "Ti": [2.96, 3.02, 3.04, 3.17]}, "widening_over_the_clean_boundary_A": 0.2, "grains'_slide_from_the_start_A": 0.45, "largest_change_in_a_distance_under_3.5_A_from_the_start_A": 0.3, "guest's_Bader_charge_e": 0.12}, "notes_on_the_results": {"doubts": ["From its start at the searched site the grains slid by 0.5 Å, and neighbours' distances changed by up to 0.3 Å. So the boundary has changed its form, and the added resistance includes that.", "In r²SCAN and PBEsol and LAK this cell or the clean one lacks the second, refined self-consistent run, so their difference is less sure."]}}], "the_boundary": {"about": "In r²SCAN, for the clean boundary in the periodic bicrystal. A bond joins unlike atoms within 3.47 Å. An atom is disturbed if its neighbours lie, as a root mean square, over a tenth of the shortest bond from their places in either grain.", "lattice_constants_A": [4.779, 8.228, 8.521], "energy_J_m2": 0.543, "excess_volume_A3_per_A2": -0.03, "repeat's_area_A2": 36.6, "the_boundary's_plane_is": "no mirror or glide plane", "disturbed_atoms_per_nm2": 32.8, "net_bonds_missing_per_nm2": 2.7, "shortest_distances_A": {"bicrystal": {"Si–Si": 2.42, "Si–Ti": 2.49, "Ti–Ti": 3.11}, "bulk": {"Si–Si": 2.52, "Si–Ti": 2.55, "Ti–Ti": 3.19}}}, "structure_at_2.74_guests_per_nm2": {"guest's_place_among_the_atoms_between_counted_from_0": 32, "repeat_in_the_plane_A": [[4.885, 0.0, 0.0], [1.3787, 7.4844, 0.0]], "lower_crystal": {"fills_the_heights_below_A": 2.988, "vectors_A": [[-4.885, 0.0, 0.0], [-1.3787, -7.4844, 0.0], [-2.5475, -3.482, 2.2912]], "atoms_A": [["Ti", 2.493, 3.439, 12.439], ["Ti", 3.767, 4.049, 9.575], ["Si", 5.041, 3.924, 5.594], ["Si", 5.041, 5.394, 7.828], ["Si", 3.767, 2.523, 7.255], ["Si", 3.767, 5.575, 11.894]]}, "atoms_between_A": [["Si", 3.871, 4.875, 3.251], ["Ti", 5.041, 2.401, 3.277], ["Si", 2.702, 7.406, 3.31], ["Si", 1.426, 6.009, 4.968], ["Ti", 2.596, 3.53, 4.998], ["Si", 3.763, 1.056, 5.026], ["Si", 1.32, 1.392, 5.535], ["Ti", 3.867, 6.402, 5.566], ["Si", 5.04, 3.923, 5.591], ["Si", 3.765, 2.527, 7.247], ["Ti", 0.05, 0.049, 7.295], ["Si", 2.591, 5.052, 7.307], ["Si", 5.032, 5.398, 7.823], ["Ti", 1.319, 2.919, 7.866], ["Si", 2.495, 0.45, 7.881], ["Si", 2.606, 6.533, 9.532], ["Ti", 3.767, 4.047, 9.576], ["Si", 4.916, 1.578, 9.603], ["Si", 2.465, 1.914, 10.096], ["Si", 1.329, 4.442, 10.126], ["Ti", 5.043, 6.914, 10.168], ["Si", 4.948, 3.108, 11.823], ["Ti", 1.21, 0.553, 11.887], ["Si", 3.759, 5.626, 11.952], ["Si", 1.33, 5.8, 12.251], ["Si", 3.651, 1.05, 12.31], ["Ti", 2.518, 3.468, 12.522], ["Si", 1.077, 2.076, 14.014], ["Si", 3.731, 7.094, 14.118], ["Ti", 4.897, 4.721, 14.223], ["Si", 6.186, 7.134, 14.395], ["Si", 2.449, 4.901, 14.811], ["Sn", 3.499, 2.188, 15.1], ["Ti", 1.19, 0.956, 16.481], ["Si", 3.776, 5.974, 16.543], ["Si", 4.906, 3.552, 16.822], ["Ti", 1.336, 5.613, 17.13], ["Si", 2.32, 3.159, 17.363], ["Si", 3.657, 0.462, 17.376], ["Si", 4.925, 1.991, 18.878], ["Ti", 3.738, 4.445, 18.945], ["Si", 2.581, 6.907, 18.962], ["Si", 5.019, 6.578, 19.473], ["Ti", 2.483, 1.567, 19.477], ["Si", 1.299, 4.068, 19.589], ["Si", 2.588, 5.463, 21.206], ["Ti", 4.92, 0.431, 21.216], ["Si", 3.747, 2.903, 21.26], ["Si", 1.306, 2.568, 21.767], ["Ti", 5.024, 5.051, 21.79], ["Si", 2.48, 0.058, 21.825], ["Si", 3.75, 1.44, 23.483], ["Ti", 2.58, 3.921, 23.506], ["Si", 1.412, 6.394, 23.539]], "upper_crystal": {"fills_the_heights_above_A": 23.8, "vectors_A": [[4.885, 0.0, 0.0], [1.3787, 7.4844, 0.0], [2.5475, 3.482, 2.2912]], "atoms_A": [["Ti", 3.854, 4.527, 26.378], ["Ti", 2.58, 3.917, 23.514], ["Si", 1.306, 4.042, 19.533], ["Si", 1.306, 2.572, 21.767], ["Si", 2.58, 5.443, 21.194], ["Si", 2.58, 2.391, 25.834]]}}, "run_times": ["r²SCAN relaxation between two leads, in our DFT code (90 atoms): 16 s on one H200.", "r²SCAN relaxation of a bicrystal and its third vector, in our DFT code, 2 runs (144 atoms): 143 to 300 s each on 32 vCPUs (Intel Xeon).", "r²SCAN relaxation between two leads, in our DFT code, 2 runs (90 to 180 atoms): 77 to 303 s each on 32 vCPUs (AMD EPYC, AMD EPYC 9755).", "r²SCAN transmission in our DFT code, 2 runs (132 to 264 atoms): 889 to 2,343 s each on 32 vCPUs (AMD EPYC).", "PBEsol transmission in our DFT code, 3 runs (132 to 264 atoms): 740 to 3,105 s each on 32 vCPUs (AMD EPYC, Intel Xeon).", "LAK transmission in our DFT code, 3 runs (132 to 264 atoms): 2,094 to 3,590 s each on 32 vCPUs (AMD EPYC, Intel Xeon).", "r²SCAN relaxation of a bicrystal and its third vector, in our DFT code, 2 runs (72 atoms): 118 to 121 s each on 16 vCPUs (AMD EPYC, Intel Xeon Platinum 8375C).", "r²SCAN transmission in our DFT code (132 atoms): 88 s on one H100."]}